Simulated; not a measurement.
{"material": "amorphous Zn₇₀Mg₃₀ oxide", "family": "amorphous oxide semiconductors", "design": {"base": "Zn", "second": "Mg", "second_percent": 30, "third": null, "third_percent": 0, "fourth": null, "fourth_percent": 0}, "nominal_atomic_percent": {"Mg": 15.0, "O": 50.0, "Zn": 35.0}, "method": "One cell of this glass, which learned potentials quenched from the melt and DFT then relaxed. One cell's values scatter about the glass's. Springs kept the hot anions from pairing. So fast a quench leaves more disorder than a real glass has, and the composition may really crystallise or unmix. VASP then calculated the cells in r²SCAN+rVV10 at one k-point, without spin. A cell counts as relaxed if no force is over 0.15 eV/Å. A learned potential proposes how the ions follow a strain or a field, and directions in which it slides are pinned. That can leave one cell's modulus a fifth too high. The moduli are Voigt's averages, an upper bound. Neighbours are counted within 1.32 times the cation's usual distance to its three nearest anions, and their means are over the cations. The mean bond length averages each kind of bond's median. The formation energy is from the elements' crystals and molecules, whose runs had their own cutoff and k-meshes, with no correction. The electrons' responses are plain r²SCAN's. ε∞ is from our DFT code, by perturbation theory on a 3×3×3 mesh, with the cells as VASP had relaxed them. The ions' part of κ is VASP's, with Born charges from a finite field at one k-point. The spectrum is VASP's, of independent electrons on a 3×3×3 mesh, with the empty bands raised by HSE06's shift. Tauc's line is fitted where α is 30,000 to 200,000 per cm, and no gap is given where it ends well below the cells' lowest transitions. The index is at 633 nm, from our DFT code's ε∞, with that spectrum's dispersion.", "check_against_measurements": {"summary": "Against measurements on dense films and bulk glasses of oxides and oxynitrides, this method's mean error, and its root-mean-square error in a change, were: density 1% low and 5% (45 cases); Young's modulus 18% low and 21% (29 cases); index 1% high and 3% (34 cases); dielectric constant κ 3% low and 37% (76 cases); Tauc gap 13% low and 23% (31 cases, and 1 with no value). Over amorphous materials of all sorts, they were 1% high and 2% for 50 bond lengths, and 1% high and 13% for 53 coordination numbers. No formation energy or thermal conductivity was compared. Those cases had ε∞ from VASP's finite field at one k-point, so the index and κ with our DFT code's ε∞ haven't been compared with measurements.", "properties": {"density": {"bar": "met", "least_change_taken_as_resolved": "12%"}, "Young's modulus": {"bar": "missed, with an error in a change of 21% (23% among films), against a bar of 11% and 64% for predicting no change", "least_change_taken_as_resolved": "26%"}, "refractive index": {"bar": "missed, with an error in a change of 4.1% among films, against a bar of 3.5% and 19% for predicting no change", "least_change_taken_as_resolved": "7%"}, "dielectric constant κ": {"bar": "missed, with an error in a change of 37% (45% among films), against a bar of 15% and 90% for predicting no change", "least_change_taken_as_resolved": "57%"}, "mean bond length": {"bar": "missed, with an error in a change of 2.7% among films, against a bar of 2% and 22% for predicting no change", "least_change_taken_as_resolved": "4%"}, "mean coordination number": {"bar": "missed, with an error in a change of 13% (15% among films), against a bar of 10% and 69% for predicting no change", "least_change_taken_as_resolved": "17%"}}}, "atoms_in_the_cell": {"Mg": 15, "O": 50, "Zn": 35}, "density_g_per_cm3": 4.831, "youngs_modulus_gpa": 97.103, "mean_coordination": 4.12, "mean_bond_length_angstrom": 1.971, "formation_energy_ev_per_atom": -1.92, "static_dielectric_constant": 12.579, "refractive_index": 2.012, "bulk_modulus_gpa": 103.755, "shear_modulus_gpa": 36.124, "electronic_dielectric_constant": 3.852, "hse06_gap_between_levels_at_gamma_ev": 2.829, "failures": [], "structure_from_the_learned_potential": {"cubic_cell_side_angstrom": 10.633, "positions_angstrom": {"Mg": [[8.034, 0.618, 10.317], [0.741, 8.721, 2.895], [10.546, 6.538, 0.658], [4.465, 5.689, 5.234], [9.271, 7.46, 7.07], [9.972, 9.501, 5.011], [1.751, 3.777, 6.919], [5.295, 6.407, 10.132], [3.748, 1.152, 6.918], [4.821, 1.013, 9.771], [8.252, 8.893, 2.117], [10.299, 0.817, 2.23], [4.856, 7.822, 2.651], [8.09, 5.582, 1.442], [1.194, 6.689, 5.497]], "O": [[0.439, 4.785, 5.715], [9.696, 9.793, 3.077], [6.688, 3.862, 8.695], [5.363, 3.978, 4.528], [1.571, 3.015, 0.052], [1.322, 9.442, 4.661], [9.528, 4.885, 0.063], [3.627, 4.557, 6.794], [4.479, 4.61, 10.095], [0.505, 7.852, 6.983], [3.341, 9.888, 6.814], [6.742, 4.155, 1.688], [1.553, 5.164, 8.611], [4.3, 0.151, 0.846], [8.619, 5.687, 7.538], [4.599, 7.78, 0.705], [0.849, 6.872, 3.565], [9.546, 2.343, 3.251], [4.071, 9.484, 3.516], [6.633, 8.495, 3.119], [9.169, 7.173, 1.865], [1.731, 4.006, 3.27], [3.105, 7.035, 5.793], [8.198, 0.822, 8.326], [10.209, 0.611, 5.867], [1.584, 9.157, 1.188], [6.41, 1.701, 0.145], [10.227, 7.907, 9.879], [6.58, 1.397, 3.409], [1.842, 6.139, 0.788], [8.046, 3.15, 5.912], [5.504, 10.047, 8.929], [7.201, 6.4, 10.455], [4.006, 2.786, 2.399], [0.063, 2.912, 7.944], [3.533, 1.986, 8.692], [4.135, 6.076, 3.186], [7.794, 8.285, 7.982], [9.842, 0.651, 0.381], [2.479, 2.107, 5.701], [0.897, 0.058, 8.748], [1.572, 1.015, 2.791], [5.519, 1.934, 6.84], [5.046, 6.963, 8.275], [9.035, 7.79, 5.175], [7.528, 9.471, 0.385], [2.595, 7.97, 8.912], [6.34, 6.371, 5.558], [8.67, 4.897, 3.542], [6.763, 9.889, 5.664]], "Zn": [[2.705, 7.879, 0.243], [5.353, 1.48, 1.847], [6.085, 3.579, 10.56], [0.206, 9.748, 10.432], [8.122, 5.1, 9.306], [10.063, 1.017, 7.804], [1.421, 0.748, 4.802], [5.048, 4.47, 2.603], [6.974, 10.029, 7.568], [8.198, 8.03, 9.882], [0.84, 6.951, 8.717], [10.537, 4.053, 3.922], [5.899, 10.191, 3.961], [3.264, 6.292, 7.685], [9.584, 4.193, 6.816], [4.332, 8.779, 8.114], [9.021, 1.763, 5.013], [2.251, 5.819, 2.697], [1.799, 1.596, 9.419], [3.151, 8.865, 5.125], [6.731, 6.669, 7.447], [2.08, 2.665, 1.862], [2.915, 10.365, 2.121], [7.106, 8.081, 4.992], [5.613, 9.355, 0.213], [3.282, 3.085, 4.254], [2.598, 4.706, 10.299], [7.275, 4.798, 4.948], [7.833, 2.946, 2.688], [4.707, 3.653, 8.107], [7.266, 2.357, 7.646], [0.089, 3.86, 9.646], [9.515, 6.669, 3.703], [6.013, 2.231, 5.066], [1.644, 9.31, 7.602]]}}, "structure_relaxed_by_dft": {"cubic_cell_side_angstrom": 10.588, "positions_angstrom": {"Mg": [[8.038, 0.653, 10.28], [0.744, 8.717, 2.905], [10.493, 6.507, 0.65], [4.451, 5.693, 5.216], [9.239, 7.359, 7.029], [9.947, 9.434, 5.038], [1.73, 3.767, 6.908], [5.267, 6.383, 10.106], [3.691, 1.155, 6.897], [4.826, 1.006, 9.718], [8.247, 8.853, 2.099], [10.242, 0.834, 2.245], [4.846, 7.815, 2.66], [8.034, 5.584, 1.423], [1.183, 6.625, 5.478]], "O": [[0.42, 4.74, 5.689], [9.645, 9.764, 3.094], [6.633, 3.844, 8.645], [5.358, 4.029, 4.512], [1.551, 3.002, 0.056], [1.323, 9.435, 4.665], [9.462, 4.856, 0.074], [3.615, 4.524, 6.745], [4.458, 4.598, 10.085], [0.503, 7.799, 6.953], [3.379, 9.842, 6.785], [6.704, 4.16, 1.674], [1.564, 5.149, 8.564], [4.309, 0.157, 0.846], [8.55, 5.597, 7.455], [4.599, 7.763, 0.72], [0.876, 6.881, 3.56], [9.436, 2.234, 3.355], [4.101, 9.486, 3.536], [6.625, 8.486, 3.109], [9.135, 7.136, 1.862], [1.687, 3.986, 3.26], [3.082, 7.005, 5.786], [8.187, 0.844, 8.313], [10.098, 0.63, 5.807], [1.584, 9.144, 1.202], [6.409, 1.696, 0.15], [10.176, 7.874, 9.837], [6.569, 1.432, 3.434], [1.822, 6.122, 0.778], [7.977, 3.048, 5.84], [5.539, 10.007, 8.869], [7.175, 6.4, 10.382], [3.992, 2.774, 2.419], [0.083, 2.888, 7.928], [3.513, 1.983, 8.676], [4.108, 6.08, 3.18], [7.76, 8.257, 7.869], [9.842, 0.695, 0.38], [2.428, 2.119, 5.712], [0.898, 0.039, 8.687], [1.555, 1.031, 2.799], [5.488, 1.837, 6.821], [5.021, 6.912, 8.252], [9.055, 7.701, 5.145], [7.54, 9.457, 0.381], [2.596, 7.957, 8.886], [6.316, 6.43, 5.506], [8.612, 4.847, 3.528], [7.187, 10.126, 5.496]], "Zn": [[2.702, 7.868, 0.26], [5.361, 1.497, 1.848], [6.068, 3.566, 10.516], [0.218, 9.72, 10.379], [8.083, 5.075, 9.247], [10.033, 1.006, 7.714], [1.297, 0.809, 4.807], [5.01, 4.475, 2.586], [7.001, 10.042, 7.482], [8.157, 8.031, 9.786], [0.852, 6.933, 8.693], [10.455, 3.848, 3.981], [5.919, 10.181, 3.946], [3.242, 6.256, 7.665], [9.503, 4.049, 6.726], [4.331, 8.738, 8.108], [8.491, 1.262, 4.905], [2.227, 5.795, 2.687], [1.764, 1.581, 9.381], [3.127, 8.829, 5.103], [6.688, 6.615, 7.408], [2.066, 2.66, 1.849], [2.917, 10.368, 2.131], [7.18, 8.095, 4.938], [5.627, 9.323, 0.217], [3.211, 3.066, 4.241], [2.578, 4.682, 10.261], [7.253, 4.797, 4.976], [7.835, 3.017, 2.718], [4.666, 3.648, 8.093], [7.235, 2.35, 7.595], [0.055, 3.814, 9.626], [9.532, 6.56, 3.677], [5.924, 2.306, 5.074], [1.652, 9.267, 7.522]]}}, "run_times": ["r²SCAN response to a field in our DFT code, 4 runs (100 atoms): 24 to 27 s each on one H100."]}